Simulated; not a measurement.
{"guest": "Rh", "face": "Ti₅Si₃(0001)", "about": "Rh in place of Si, from the face inwards. That bears on whether it gathers at the face of a growing film of Ti5Si3, or is buried in it. The face was cut from the crystal with a = 7.44, c = 5.10 Å, with Si and Ti outermost. In r²SCAN+rVV10 a thinner clean slab has a lower magnetic state, which isn't used.", "method": "Plane-wave PAW DFT in VASP 6.6.1, with its usual datasets at 450 eV. rev-vdW-DF2 made the structures, from the proposals of the learned potential PET-MAD. RPBE, BEEF-vdW and r²SCAN+rVV10 are single points on those, with all lengths scaled to each one's own lattice. The face is an ideal one, in a small cell with no other defect, and energies are electronic unless they say otherwise. The slab is Ti28Si18, 12.8 Å thick with its lowest 16 atoms held, in a cell of 0.48 nm² by 26.3 Å. Its k-mesh is 3×3 for structures and 5×5 for energies, which are extrapolated from a Gaussian smearing of 0.2 eV, and have a dipole correction. The slab's runs have no spin, and each state was tested for a magnet from one start in rev-vdW-DF2. Against rev-vdW-DF2's, lengths are +1.1% in RPBE, +0.2% in BEEF-vdW, +0.0% in r²SCAN+rVV10. The guest is counted from solid Rh, and the atom that it replaces from solid Si, which needn't be in equilibrium with this compound.", "search": "One Si atom was replaced in each of 3 of its planes. At each site, PET-MAD relaxed 32 starts up to 1.5 Å off the site, and DFT the lowest one or two that stayed within 2.4 Å of it and left the other atoms on theirs. Any structure in which whole planes of the film had slid was set aside, even if lower, since these values are for the unfaulted film. The guest may be lower between the atoms, on top of the face, or where a neighbour has filled the site, none of which is sought here, and nor is any barrier.", "known_errors": ["Our check against measurements, mostly quoted ones, had only lone atoms in pure metals, with no halogen and only two on a lattice site. It added the interstitials' zero-point energies. For the deepest H's energy against the enthalpy of solution in the bulk, in 14 cases (H), rev-vdW-DF2 was off by a mean 0.11 eV (24% of their mean size), and by 21% in the changes between them, which met our mark. The first figure is 42% in RPBE, 52% in BEEF-vdW and 23% in r²SCAN+rVV10. For the face's state against the deepest, beside the enthalpy of segregation, in 15 cases (C, S, Si and H), rev-vdW-DF2 was off by a mean 0.29 eV (23% of their mean size), and by 56% in the changes between them, which missed our mark. The first figure is 25% in RPBE, 25% in BEEF-vdW and 30% in r²SCAN+rVV10. Those on a lattice site were off by 0.70 eV (50%) and 0.75 eV (79%), against measurements that we had marked beforehand as weak.", "In random samples, the differences between a case's states and tops moved by a mean 0.01 eV (1% of their mean size) and at most 0.10 eV, in 174 cases, with two more k-points each way in rev-vdW-DF2. Lone atoms' formation energies then moved by a mean 0.01 eV (1% of their mean size) and at most 0.14 eV, in 171 cases. The Bader charges' grid wasn't tested.", "Our DFT code, a second code with its own datasets, differed on the energies between states and tops by a mean 0.02 eV (1% of their mean size) and at most 0.14 eV, in 122 cases, and in r²SCAN+rVV10 by a mean 0.02 eV (1% of their mean size) and at most 0.15 eV, in 122 cases. It didn't repeat the formation energies.", "On lattice sites, a larger slab moved those differences in rev-vdW-DF2 by a mean 0.11 eV (13% of their mean size) and at most 0.53 eV, in 18 cases, and the formation energies by a mean 0.09 eV (5% of their mean size) and at most 0.59 eV, in 20 cases.", "Between the atoms, a larger slab moved those differences in rev-vdW-DF2 by a mean 0.08 eV (4% of their mean size) and at most 0.37 eV, in 9 cases, and the formation energies by a mean 0.05 eV (4% of their mean size) and at most 0.20 eV, in 9 cases.", "With three times the starts, on the same potential, 1 of 119 states and 1 of 15 tops were new or over 0.05 eV lower."], "sites": [{"site_under_the_outermost_atoms_Å": 0.0, "the_guest_lies": "in the site", "formation_energy_eV": {"rev-vdW-DF2": 0.64, "RPBE": 0.59, "BEEF-vdW": 0.57, "r²SCAN+rVV10": 0.82, "range": "0.25 eV, 38% of their mean size", "signs": "agree"}, "energy_over_that_at_5.1_Å_eV": {"rev-vdW-DF2": -0.47, "RPBE": -0.48, "BEEF-vdW": -0.62, "r²SCAN+rVV10": -0.38, "range": "0.24 eV, 49% of their mean size", "signs": "agree"}, "in_rev-vdW-DF2": {"move_off_the_site_Å": 0.07, "height_over_the_clean_face's_outermost_atoms_Å": -0.02, "nearest_neighbours_Å": {"Ti": [2.47, 2.47, 2.49, 2.49, 2.74]}, "bader_charge_e": -1.39, "largest_move_of_a_film_atom_Å": 0.33, "it_and_its_neighbours_Å": "Rh 0.00 0.00 -0.02; Ti 0.43 2.43 -0.17; Ti -2.32 0.84 -0.17; Ti 2.22 0.24 -1.13; Ti -1.32 -1.80 -1.13; Ti -0.47 0.82 -2.59"}}, {"site_under_the_outermost_atoms_Å": 2.6, "the_guest_lies": "in the site", "formation_energy_eV": {"rev-vdW-DF2": 0.77, "RPBE": 0.72, "BEEF-vdW": 0.84, "r²SCAN+rVV10": 0.82, "range": "0.12 eV, 15% of their mean size", "signs": "agree"}, "energy_over_that_at_5.1_Å_eV": {"rev-vdW-DF2": -0.35, "RPBE": -0.35, "BEEF-vdW": -0.35, "r²SCAN+rVV10": -0.38, "range": "0.03 eV, 8% of their mean size", "signs": "agree"}, "in_rev-vdW-DF2": {"move_off_the_site_Å": 0.12, "height_over_the_clean_face's_outermost_atoms_Å": -2.52, "nearest_neighbours_Å": {"Ti": [2.49, 2.58, 2.58, 2.65, 2.65, 2.72, 2.76, 2.77, 2.89], "Si": [2.72, 2.94]}, "bader_charge_e": -1.76, "largest_move_of_a_film_atom_Å": 0.25, "it_and_its_neighbours_Å": "Rh 0.00 0.00 -2.52; Ti -1.10 0.00 -0.28; Ti 0.66 2.12 -3.83; Ti 0.66 -2.12 -3.83; Ti -2.12 -1.59 -2.59; Ti -2.12 1.59 -2.59; Si 1.50 0.00 -0.25; Ti 2.72 0.00 -2.66; Ti 0.71 -2.27 -1.10; Ti 0.71 2.27 -1.10; Ti -1.20 0.00 -5.14; Si 1.46 0.00 -5.07"}}, {"site_under_the_outermost_atoms_Å": 5.1, "the_guest_lies": "in the site", "formation_energy_eV": {"rev-vdW-DF2": 1.12, "RPBE": 1.07, "BEEF-vdW": 1.19, "r²SCAN+rVV10": 1.2, "range": "0.13 eV, 11% of their mean size", "signs": "agree"}, "in_rev-vdW-DF2": {"move_off_the_site_Å": 0.08, "height_over_the_clean_face's_outermost_atoms_Å": -5.1, "nearest_neighbours_Å": {"Ti": [2.6, 2.6, 2.62, 2.63, 2.63, 2.63, 2.71, 2.8, 2.82], "Si": [2.84, 2.91]}, "bader_charge_e": -1.78, "largest_move_of_a_film_atom_Å": 0.11, "it_and_its_neighbours_Å": "Rh 0.00 0.00 -5.10; Ti 2.23 0.47 -3.85; Ti -1.52 -1.69 -3.85; Ti -1.51 -1.70 -6.41; Ti 2.23 0.46 -6.41; Ti -2.41 1.03 -5.12; Ti 0.31 2.61 -5.12; Ti 1.35 -2.34 -5.12; Ti -0.59 1.03 -2.56; Ti -0.58 1.00 -7.67; Si 0.74 -1.29 -2.68; Si 0.75 -1.30 -7.60"}}], "run_times": ["rev-vdW-DF2 single points on a crystal at several volumes in VASP, 3 runs (1 to 16 atoms): 361 to 1,258 s each on 16 vCPUs (AMD EPYC, Intel Xeon).", "RPBE single points on a crystal at several volumes in VASP, 3 runs (1 to 16 atoms): 23 to 595 s each on 16 vCPUs (AMD EPYC, Intel Xeon).", "BEEF-vdW single points on a crystal at several volumes in VASP, 3 runs (1 to 16 atoms): 242 to 1,285 s each on 16 vCPUs (AMD EPYC, Intel Xeon).", "r²SCAN+rVV10 single points on a crystal at several volumes in VASP, 3 runs (1 to 16 atoms): 82 to 1,272 s each on 16 vCPUs (AMD EPYC, Intel Xeon).", "a search with the learned potential PET-MAD, 4 runs (46 atoms): 36 to 61 s each on 16 vCPUs (AMD EPYC, Intel Xeon).", "rev-vdW-DF2 relaxation of a slab in VASP, with the learned potential PET-MAD choosing the steps, 5 runs (46 atoms): 770 to 985 s each on 16 vCPUs (AMD EPYC).", "rev-vdW-DF2 single point on a slab in VASP, with Bader's charges by critic2, 4 runs (46 atoms): 754 to 1,152 s each on 16 vCPUs (AMD EPYC, Intel Xeon).", "RPBE, BEEF-vdW and r²SCAN+rVV10 single points on a slab in VASP, 4 runs (46 atoms): 3,423 to 8,490 s each on 16 vCPUs (AMD EPYC, Intel Xeon).", "rev-vdW-DF2 test for spin in VASP, 4 runs (46 atoms): 1,218 to 6,282 s each on 16 vCPUs (Intel Xeon)."]}